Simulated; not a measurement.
{"formula": "LaCo2CmO6", "space_group": "Pmc2_1", "property": "relaxed structure and formation energy", "method": {"name": "r²SCAN+U (U = 2.3 eV on Co)", "program": "dft", "known_error": "On oxides and halides with a U in our tests, it missed measured formation enthalpies by 0.03 eV per atom and volumes by 1% on average."}, "notes": ["DFT took every step of the relaxation. No distortion of lower symmetry was looked for, except any that an order of spins or orbitals brings, so the crystal may be unstable against one.", "The values with spin–orbit coupling rest on a further run, with no atom moved and the spins started along c. All the others leave it out. With Pa to Cm we haven't tested the coupling's effect on the formation energy against measurement, and it can differ much between functionals and between programs.", "The hull is built from a list of measured and predicted phases of these elements, in the same method. Most of those were relaxed by a learned potential and then loosely by DFT, which in a few left the potential's cell as it was.", "The energies of the metals with a U, and of O₂, F₂ and Cl₂, each have a shift that is fitted to measured formation enthalpies.", "The density takes Cm's mass number as 247.", "A label such as O1 counts that element's sites, in the structure's order.", "Nearly all the compounds of Cm from which the hull is built are copies of like elements' compounds, so a missing competing phase is likelier than usual.", "Curium has no stable isotope, so this crystal is radioactive.", "In our tests on oxides, the gap in r²SCAN with a U missed measured ones by 0.5 eV on average, and was about as often too wide as too narrow.", "With spin–orbit coupling a gap in r²SCAN+U is usually too narrow, so it needn't be nearer the real one than the gap without.", "r²SCAN+U can choose the wrong magnetic order, or give one to a crystal that really has none."], "values": {"formation_energy_eV_per_atom": -2.476, "energy_above_hull_meV_per_atom": 19, "band_gap_eV": 1.29, "gap_is_direct": false, "least_direct_gap_eV": 1.31, "density_g_per_cm3": 9.02, "volume_Å3_per_atom": 11.04, "magnetic_order": "antiferromagnetic", "kind_of_order_is_decided_in_this_method": true, "net_moment_μB_per_formula_unit": 0.0, "formation_energy_with_spin_orbit_eV_per_atom": -2.469, "band_gap_with_spin_orbit_eV": 0.8, "dimensions_of_bonding": 3, "is_polar": true, "nearest_neighbours_Å": {"Co–O": 1.92, "Cm–O": 2.35, "La–O": 2.4}, "neighbours": {"La": "9 O at 2.40 to 2.88 Å [1 more O at 3.01 Å]", "Co": "6 O at 1.92 to 1.95 Å [CoO₆ octahedron]", "Cm": "12 O (8 at 2.35 to 2.65 and 4 at 3.01 to 3.16 Å) [distorted CmO₁₂ cuboctahedron]", "O1": "2 Co at 1.95 Å (160° apart) and 3 La (1 at 2.40, 1 at 2.56 and 1 at 2.88 Å)", "O2": "2 Co at 1.92 Å (155° apart) and 4 Cm (2 at 2.35 to 2.46 and 2 at 3.01 to 3.08 Å)", "O3": "2 Co at 1.93 and 1.94 Å (159° apart), 2 La at 2.41 and 2.61 Å and 1 Cm at 2.65 Å", "O4": "2 Co at 1.94 and 1.95 Å (158° apart), 2 Cm at 2.40 and 2.52 Å and 1 La at 2.74 Å"}, "shortest_distances_of_other_pairs_Å": {"Co–Cm": 3.12, "La–Co": 3.19, "Cm–Cm": 3.76, "Co–Co": 3.76, "La–La": 3.77, "La–Cm": 3.82}, "lowest_mixture_of_other_formulas": [{"formula": "LaCoO3", "space_group": "R-3c", "share_of_atoms": 0.5, "formation_energy_eV_per_atom": -2.546, "structure_is_from": "the Materials Project"}, {"formula": "Co3O4", "space_group": "Fd-3m", "share_of_atoms": 0.233, "formation_energy_eV_per_atom": -1.309, "structure_is_from": "the Materials Project"}, {"formula": "Cm7O12", "space_group": "R-3", "share_of_atoms": 0.211, "formation_energy_eV_per_atom": -3.4, "structure_is_by_analogy": true}, {"formula": "Cm2O3", "space_group": "Ia-3", "share_of_atoms": 0.056, "formation_energy_eV_per_atom": -3.588, "structure_is_by_analogy": true}], "energy_above_that_mixture_meV_per_atom": 19}, "structure": {"cell": {"a": 7.602, "b": 5.393, "c": 5.387}, "sites": [["La", "2a", 0, 0.2446, 0], ["Co", "4c", 0.2529, 0.2488, 0.4729], ["Cm", "2b", 0.5, 0.2574, 0.9358], ["O", "2a", 0, 0.3119, 0.4696], ["O", "2b", 0.5, 0.1746, 0.4876], ["O", "4c", 0.2181, 0.0306, 0.7548], ["O", "4c", 0.2921, 0.4712, 0.1943]], "relaxed_in": "r²SCAN+U (U = 2.3 eV on Co)", "before_relaxation": {"source": "a guess, made by putting other elements into another crystal's structure, with its cell estimated from like compounds, by learned potentials and a fit to DFT's volumes", "space_group": "Pmc2_1", "cell": {"a": 7.594, "b": 5.353, "c": 5.396}, "sites": [["La", "2a", 0, 0.2433, 0], ["Co", "4c", 0.2522, 0.2493, 0.4659], ["Cm", "2b", 0.5, 0.2588, 0.9248], ["O", "2a", 0, 0.3181, 0.4582], ["O", "2b", 0.5, 0.173, 0.4806], ["O", "4c", 0.2148, 0.0351, 0.7517], ["O", "4c", 0.2927, 0.4672, 0.184]]}}, "notes_on_the_results": {"notes": ["Through its 9 O, La shares faces with 2 Co and 2 Cm, edges with 4 La and 6 Co, and corners with 2 La and 6 Cm. Through its 6 O, Co shares faces with 1 La and 4 Cm, edges with 3 La, and corners with 6 Co (Co–O–Co 155 to 160°). Through its 12 O, Cm shares faces with 2 La, 8 Co and 4 Cm, and corners with 6 La and 4 Cm.", "The formation energy is relative to double hcp La, Co's fitted energy, antiferromagnetic distorted double hcp Cm and O₂'s fitted energy.", "Another structure of this formula, one built by analogy with a form of LaSmCo₂O₆, in space group P-4m2, lies 7 meV per atom above the crystal.", "The relaxed crystal is itself among the listed phases, one built by analogy with a form of LaNdCo₂O₆.", "Occupations of the d shells' natural orbitals, out of 1 for each spin, with U = 2.3 eV on Co: Co, majority 0.99 × 3, 0.35, 0.34 and minority 1.00 × 2, 0.99, 0.28, 0.27.", "The band gap is indirect, from a point near k = (0, 0.09, 0.18) to the zone-boundary point k = (0, 0.5, 0.5). The least direct gap lies at the zone-boundary point k = (0, 0.5, 0.5). Here k is in the reciprocal axes of the conventional cell."]}, "run_times": {"relaxation_and_ground_state": ["r²SCAN+U single point, 20 runs (spin-polarised): from 90 s to 12 min (both of those: 20 atoms, 36 k-points) on 4 vCPUs (Intel Xeon), summing to 61 min.", "r²SCAN+U single point, 17 runs (spin-polarised): from 34 s (40 atoms, 24 k-points, light settings) to 5.9 min (20 atoms, 120 k-points, light settings) on 16 vCPUs (Intel Xeon), summing to 35 min.", "r²SCAN+U search for the lowest filling of the orbitals, 2 runs (20 atoms, 18 k-points, spin-polarised, light settings): 8.7 to 21 min each on 4 vCPUs (Intel Xeon).", "r²SCAN+U relaxation (20 atoms, 36 k-points, spin-polarised, 9 steps): 4.2 min on 16 vCPUs (Intel Xeon).", "r²SCAN+U single point with band energies, 4 runs (20 atoms, spin-polarised): from 67 s (36 k-points, bands at 17 k-points) to 15 min (200 k-points, bands at 53 k-points) on 16 vCPUs (Intel Xeon), summing to 25 min.", "r²SCAN+U+SOC single point with band energies, 2 runs (20 atoms, 36 k-points): 4.9 min (bands at 17 k-points) and 42 min (with a search for the band edges over many further k-points) on 16 vCPUs (Intel Xeon).", "Together these used 36 vCPU-hours."]}}